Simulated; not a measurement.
{"series": "Core levels after adsorption of aniline on the bare (100) faces of cubic nitrides and carbides", "what_changes": "the compound", "about": "These values are gathered from the members' own records, and the series may have further members that aren't given here. A pair of members is compared in the methods that have both. The methods disagree on it if two put it in opposite orders, each by more than any stated margin, and it's otherwise too close to tell if one is within that margin. Signs are counted likewise. A percentage is null where the mean size is within the margin. Agreement between methods doesn't show that they're right.", "quantities": [{"quantity": "N 1s binding energy from the Fermi level, in eV", "methods_and_checks": ["Plane-wave PAW DFT in VASP 6.6.1, as the difference of total energies with and without a core hole, corrected on a surface for the hole's periodic images. Each functional takes the same structure, which r²SCAN+rVV10 in our DFT code relaxed, mostly from a learned potential's proposal. Each element's binding energies are tied to one measured line, so the functionals' agreement on their size shows little, and it's their changes between members that test them. The runs have a frozen core, and on our test molecules r²SCAN's 2p shifts of Al, Si, P and S were on average 6 to 7% larger than all-electron PySCF's, by up to 0.6 eV, and some metals' were off by as large a share or more. A small shift whose initial- and final-state parts nearly cancel can be off by a larger one. A member with unlike atoms of an element gives the sort that its note names. Unless the quantity names an element, that atom can be of another element from one member to the next, as the one that binds comes first. Outside metals each face has its own zero, its vacuum level, so a change of binding energy between faces includes that of their potentials, and spectra wouldn't show it as it stands. Members can differ in their site and coverage, and their own records have the known errors."], "members": [{"member": "bare TiN(100)", "note": "1s of N in aniline, bonded to 2 H and C, and to Ti of the surface; its sort is unchecked against measurements", "r²SCAN": 401.25, "RPBE": 401.1, "PBEsol": 401.12}, {"member": "bare cubic TaN(100), distorted", "note": "1s of N in aniline, bonded to 2 H and C; its own record has a doubt; its sort is unchecked against measurements. Here the slab is probably too thin or too distorted, so Ta's lines may be off by 0.8 eV, which can be most of a shift, and others are less sure.", "r²SCAN": 400.32, "RPBE": 400.18, "PBEsol": 400.15}], "agreement": {"margin": 0.1, "all methods": {"on_each_member's_sign": {"agree": 2, "disagree": 0}, "on_each_pair's_order": {"agree": 1, "disagree": 0}}, "RPBE against r²SCAN": {"on_each_member's_sign": {"agree": 2, "disagree": 0}, "on_each_pair's_order": {"agree": 1, "disagree": 0}, "mean_difference": -0.145, "mean_absolute_difference_as_percent_of_the_mean_size": 0.0, "mean_absolute_difference_in_changes_between_members_as_percent_of_their_mean_size": 1.1}, "PBEsol against r²SCAN": {"on_each_member's_sign": {"agree": 2, "disagree": 0}, "on_each_pair's_order": {"agree": 1, "disagree": 0}, "mean_difference": -0.15, "mean_absolute_difference_as_percent_of_the_mean_size": 0.0, "mean_absolute_difference_in_changes_between_members_as_percent_of_their_mean_size": 4.3}}}, {"quantity": "shift from free aniline's N bonded to 2 H and C, in eV", "methods_and_checks": ["Plane-wave PAW DFT in VASP 6.6.1, as the difference of total energies with and without a core hole, corrected on a surface for the hole's periodic images. Each functional takes the same structure, which r²SCAN+rVV10 in our DFT code relaxed, mostly from a learned potential's proposal. Each element's binding energies are tied to one measured line, so the functionals' agreement on their size shows little, and it's their changes between members that test them. The runs have a frozen core, and on our test molecules r²SCAN's 2p shifts of Al, Si, P and S were on average 6 to 7% larger than all-electron PySCF's, by up to 0.6 eV, and some metals' were off by as large a share or more. A small shift whose initial- and final-state parts nearly cancel can be off by a larger one. A member with unlike atoms of an element gives the sort that its note names. Unless the quantity names an element, that atom can be of another element from one member to the next, as the one that binds comes first. Outside metals each face has its own zero, its vacuum level, so a change of binding energy between faces includes that of their potentials, and spectra wouldn't show it as it stands. Members can differ in their site and coverage, and their own records have the known errors."], "members": [{"member": "bare TiN(100)", "note": "1s of N in aniline, bonded to 2 H and C, and to Ti of the surface; counted from free aniline's N bonded to 2 H and C; its sort is unchecked against measurements", "r²SCAN": -1.32, "RPBE": -1.48, "PBEsol": -1.28}, {"member": "bare cubic TaN(100), distorted", "note": "1s of N in aniline, bonded to 2 H and C; counted from free aniline's N bonded to 2 H and C; its own record has a doubt; its sort is unchecked against measurements. Here the slab is probably too thin or too distorted, so Ta's lines may be off by 0.8 eV, which can be most of a shift, and others are less sure.", "r²SCAN": -1.68, "RPBE": -1.84, "PBEsol": -1.67}], "agreement": {"margin": 0.1, "all methods": {"on_each_member's_sign": {"agree": 2, "disagree": 0}, "on_each_pair's_order": {"agree": 1, "disagree": 0}}, "RPBE against r²SCAN": {"on_each_member's_sign": {"agree": 2, "disagree": 0}, "on_each_pair's_order": {"agree": 1, "disagree": 0}, "mean_difference": -0.16, "mean_absolute_difference_as_percent_of_the_mean_size": 10.7, "mean_absolute_difference_in_changes_between_members_as_percent_of_their_mean_size": 0.0}, "PBEsol against r²SCAN": {"on_each_member's_sign": {"agree": 2, "disagree": 0}, "on_each_pair's_order": {"agree": 1, "disagree": 0}, "mean_difference": 0.025, "mean_absolute_difference_as_percent_of_the_mean_size": 1.7, "mean_absolute_difference_in_changes_between_members_as_percent_of_their_mean_size": 8.3}}}, {"quantity": "C 1s binding energy from the Fermi level, in eV", "methods_and_checks": ["Plane-wave PAW DFT in VASP 6.6.1, as the difference of total energies with and without a core hole, corrected on a surface for the hole's periodic images. Each functional takes the same structure, which r²SCAN+rVV10 in our DFT code relaxed, mostly from a learned potential's proposal. Each element's binding energies are tied to one measured line, so the functionals' agreement on their size shows little, and it's their changes between members that test them. The runs have a frozen core, and on our test molecules r²SCAN's 2p shifts of Al, Si, P and S were on average 6 to 7% larger than all-electron PySCF's, by up to 0.6 eV, and some metals' were off by as large a share or more. A small shift whose initial- and final-state parts nearly cancel can be off by a larger one. A member with unlike atoms of an element gives the sort that its note names. Unless the quantity names an element, that atom can be of another element from one member to the next, as the one that binds comes first. Outside metals each face has its own zero, its vacuum level, so a change of binding energy between faces includes that of their potentials, and spectra wouldn't show it as it stands. Members can differ in their site and coverage, and their own records have the known errors."], "members": [{"member": "bare TiN(100)", "note": "1s of C in aniline, bonded to 2 C and N; its sort is unchecked against measurements", "r²SCAN": 286.18, "RPBE": 286.04, "PBEsol": 286.17}, {"member": "bare cubic TaN(100), distorted", "note": "1s of C in aniline, bonded to H and 2 C, and to Ta of the surface; the mean of 4 at 284.40 and 1 at 284.61 in r²SCAN; its own record has a doubt; its sort is unchecked against measurements. Here the slab is probably too thin or too distorted, so Ta's lines may be off by 0.8 eV, which can be most of a shift, and others are less sure.", "r²SCAN": 284.44, "RPBE": 284.41, "PBEsol": 284.48}]}, {"quantity": "shift from free aniline's C bonded to N and 2 C, in eV", "methods_and_checks": ["Plane-wave PAW DFT in VASP 6.6.1, as the difference of total energies with and without a core hole, corrected on a surface for the hole's periodic images. Each functional takes the same structure, which r²SCAN+rVV10 in our DFT code relaxed, mostly from a learned potential's proposal. Each element's binding energies are tied to one measured line, so the functionals' agreement on their size shows little, and it's their changes between members that test them. The runs have a frozen core, and on our test molecules r²SCAN's 2p shifts of Al, Si, P and S were on average 6 to 7% larger than all-electron PySCF's, by up to 0.6 eV, and some metals' were off by as large a share or more. A small shift whose initial- and final-state parts nearly cancel can be off by a larger one. A member with unlike atoms of an element gives the sort that its note names. Unless the quantity names an element, that atom can be of another element from one member to the next, as the one that binds comes first. Outside metals each face has its own zero, its vacuum level, so a change of binding energy between faces includes that of their potentials, and spectra wouldn't show it as it stands. Members can differ in their site and coverage, and their own records have the known errors."], "members": [{"member": "bare TiN(100)", "note": "1s of C in aniline, bonded to 2 C and N; counted from free aniline's C bonded to N and 2 C; its sort is unchecked against measurements", "r²SCAN": -2.45, "RPBE": -2.53, "PBEsol": -2.33}, {"member": "bare cubic TaN(100), distorted", "note": "1s of C in aniline, bonded to N and 2 C; counted from free aniline's C bonded to N and 2 C; its own record has a doubt; its sort is unchecked against measurements. Here the slab is probably too thin or too distorted, so Ta's lines may be off by 0.8 eV, which can be most of a shift, and others are less sure.", "r²SCAN": -2.37, "RPBE": -2.45, "PBEsol": -2.22}], "agreement": {"margin": 0.1, "all methods": {"on_each_member's_sign": {"agree": 2, "disagree": 0}, "on_each_pair's_order": {"agree": 0, "disagree": 0, "too_close_to_tell": 1}}, "RPBE against r²SCAN": {"on_each_member's_sign": {"agree": 2, "disagree": 0}, "on_each_pair's_order": {"agree": 0, "disagree": 0, "too_close_to_tell": 1}, "mean_difference": -0.08, "mean_absolute_difference_as_percent_of_the_mean_size": 3.3, "mean_absolute_difference_in_changes_between_members_as_percent_of_their_mean_size": null}, "PBEsol against r²SCAN": {"on_each_member's_sign": {"agree": 2, "disagree": 0}, "on_each_pair's_order": {"agree": 0, "disagree": 0, "too_close_to_tell": 1}, "mean_difference": 0.135, "mean_absolute_difference_as_percent_of_the_mean_size": 5.6, "mean_absolute_difference_in_changes_between_members_as_percent_of_their_mean_size": null}}}, {"quantity": "shift from free aniline's C bonded to H and 2 C, in eV", "methods_and_checks": ["Plane-wave PAW DFT in VASP 6.6.1, as the difference of total energies with and without a core hole, corrected on a surface for the hole's periodic images. Each functional takes the same structure, which r²SCAN+rVV10 in our DFT code relaxed, mostly from a learned potential's proposal. Each element's binding energies are tied to one measured line, so the functionals' agreement on their size shows little, and it's their changes between members that test them. The runs have a frozen core, and on our test molecules r²SCAN's 2p shifts of Al, Si, P and S were on average 6 to 7% larger than all-electron PySCF's, by up to 0.6 eV, and some metals' were off by as large a share or more. A small shift whose initial- and final-state parts nearly cancel can be off by a larger one. A member with unlike atoms of an element gives the sort that its note names. Unless the quantity names an element, that atom can be of another element from one member to the next, as the one that binds comes first. Outside metals each face has its own zero, its vacuum level, so a change of binding energy between faces includes that of their potentials, and spectra wouldn't show it as it stands. Members can differ in their site and coverage, and their own records have the known errors."], "members": [{"member": "bare TiN(100)", "note": "1s of C in aniline, bonded to H and 2 C; counted from free aniline's C bonded to H and 2 C (the one at 289.86 eV in r²SCAN, 1.39 and 1.40 Å from its heavy neighbours); its sort is unchecked against measurements. Of its like atoms that share a line, only the one with the hole gives the shift. They differ in the gas, so a step to another member can include a change of atom.", "r²SCAN": -1.96, "RPBE": -2.06, "PBEsol": -1.88}, {"member": "bare cubic TaN(100), distorted", "note": "1s of C in aniline, bonded to H and 2 C, and to Ta of the surface; the mean of 4 at -2.19 and 1 at -1.81 in r²SCAN; counted from free aniline's C bonded to H and 2 C (the one at 289.86 eV in r²SCAN, 1.39 and 1.40 Å from its heavy neighbours) and free aniline's C bonded to H and 2 C (the one at 289.69 eV in r²SCAN, 1.39 and 1.39 Å from its heavy neighbours); its own record has a doubt; its sort is unchecked against measurements. Here the slab is probably too thin or too distorted, so Ta's lines may be off by 0.8 eV, which can be most of a shift, and others are less sure. Of its like atoms that share a line, only the one with the hole gives the shift. They differ in the gas, so a step to another member can include a change of atom.", "r²SCAN": -2.11, "RPBE": -2.15, "PBEsol": -1.95}], "agreement": {"margin": 0.1, "all methods": {"on_each_member's_sign": {"agree": 2, "disagree": 0}, "on_each_pair's_order": {"agree": 0, "disagree": 0, "too_close_to_tell": 1}}, "RPBE against r²SCAN": {"on_each_member's_sign": {"agree": 2, "disagree": 0}, "on_each_pair's_order": {"agree": 0, "disagree": 0, "too_close_to_tell": 1}, "mean_difference": -0.07, "mean_absolute_difference_as_percent_of_the_mean_size": 3.4, "mean_absolute_difference_in_changes_between_members_as_percent_of_their_mean_size": 40.0}, "PBEsol against r²SCAN": {"on_each_member's_sign": {"agree": 2, "disagree": 0}, "on_each_pair's_order": {"agree": 0, "disagree": 0, "too_close_to_tell": 1}, "mean_difference": 0.12, "mean_absolute_difference_as_percent_of_the_mean_size": 5.9, "mean_absolute_difference_in_changes_between_members_as_percent_of_their_mean_size": 53.3}}}, {"quantity": "shift from the substrate's own line, of a surface atom that the species has changed, in eV", "methods_and_checks": ["Plane-wave PAW DFT in VASP 6.6.1, as the difference of total energies with and without a core hole, corrected on a surface for the hole's periodic images. Each functional takes the same structure, which r²SCAN+rVV10 in our DFT code relaxed, mostly from a learned potential's proposal. Each element's binding energies are tied to one measured line, so the functionals' agreement on their size shows little, and it's their changes between members that test them. The runs have a frozen core, and on our test molecules r²SCAN's 2p shifts of Al, Si, P and S were on average 6 to 7% larger than all-electron PySCF's, by up to 0.6 eV, and some metals' were off by as large a share or more. A small shift whose initial- and final-state parts nearly cancel can be off by a larger one. A member with unlike atoms of an element gives the sort that its note names. Unless the quantity names an element, that atom can be of another element from one member to the next, as the one that binds comes first. Outside metals each face has its own zero, its vacuum level, so a change of binding energy between faces includes that of their potentials, and spectra wouldn't show it as it stands. Members can differ in their site and coverage, and their own records have the known errors."], "members": [{"member": "bare TiN(100)", "note": "2p3/2 of surface Ti bonded to 5 N, and to N of the species; its sort is unchecked against measurements", "r²SCAN": 0.1, "RPBE": 0.07, "PBEsol": 0.07}, {"member": "bare cubic TaN(100), distorted", "note": "4f7/2 of surface Ta bonded to 5 N, and to C of the species; its own record has a doubt; its sort is unchecked against measurements. Here the slab is probably too thin or too distorted, so Ta's lines may be off by 0.8 eV, which can be most of a shift, and others are less sure.", "r²SCAN": -0.12, "RPBE": -0.19, "PBEsol": -0.21}], "agreement": {"margin": 0.1, "all methods": {"on_each_member's_sign": {"agree": 1, "disagree": 0, "too_close_to_tell": 1}, "on_each_pair's_order": {"agree": 1, "disagree": 0}}, "RPBE against r²SCAN": {"on_each_member's_sign": {"agree": 1, "disagree": 0, "too_close_to_tell": 1}, "on_each_pair's_order": {"agree": 1, "disagree": 0}, "mean_difference": -0.05, "mean_absolute_difference_as_percent_of_the_mean_size": 45.5, "mean_absolute_difference_in_changes_between_members_as_percent_of_their_mean_size": 18.2}, "PBEsol against r²SCAN": {"on_each_member's_sign": {"agree": 1, "disagree": 0, "too_close_to_tell": 1}, "on_each_pair's_order": {"agree": 1, "disagree": 0}, "mean_difference": -0.06, "mean_absolute_difference_as_percent_of_the_mean_size": 54.5, "mean_absolute_difference_in_changes_between_members_as_percent_of_their_mean_size": 27.3}}}]}